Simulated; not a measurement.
{"material": "amorphous SiO₂/largely crystalline HfO₂ with an oxide layer of 75% Ge and 25% Pa", "family": "dipole layers between amorphous silica and largely crystalline hafnia", "design": {"dopant": "Pa", "codopant": "Ge", "share": 75}, "added_cations_1e14_per_cm2": {"Ge": 5.44, "Pa": 1.81}, "method": "Learned potentials made this structure. NEP89 quenched the two films, and PET-MAD relaxed them, and then, with every mass set to 25 u, melted the middle of the stack at 5000 K, held it at 3200 K for 4.5 ps, cooled it to 1400 K in 9 ps and then to 100 K, and relaxed it. r²SCAN at 500 eV (PAW, Γ point, dipole correction) then relaxed it for up to 12 steps, towards 0.12 eV/Å. Atoms tagged 0 stayed where the potentials put them, and those tagged 2 moved as one body. The undoped stacks' and crystalline oxides' values were calculated beforehand in the DFT code, with the same PAW files. A threshold shift is the vacuum step of a blank, which is the same stack with a layer of HfO₂, less this stack's.", "check_against_measurements": "This method missed its check: for six elements, differences between mean shifts were 0.32 V off, where 0.25 was allowed and predicting no change gives 0.44. That supports a large change's direction, and not its size. The other quantities are unchecked. No measured shift was compared for Ge. No measured shift was compared for Pa.", "limits": "There is no silicon channel, gate metal or fixed charge, and the layer was put at the interface by hand. The potentials have no explicit long-range electrostatics. PET-MAD's energies favour large dipoles more than r²SCAN's do, so it probably exaggerates differences between layers. The slab's free faces can set its gap. The melt's height is fixed by an assumed volume for each oxide, which the added thickness mostly repeats.", "note": "This is one small glass. Its step scatters from glass to glass by 0.6 to 1.2 V, depending on the layer, so only the mean of many is a prediction. A state's shares are as the DFT code divides it among the atoms, and another division would give other shares.", "zero_of_the_shifts": "The blank only adds HfO₂ to HfO₂, which should shift nothing, yet its vacuum step lies 0.26 ± 0.05 V from that of the stack with no layer, for an unknown cause. So the zero of these shifts is unsure by about that much, and those from the blank were mostly more negative than the measured ones. This layer's mean shift is negative from the blank and positive from the stack with no layer, so the calculation doesn't show which way it moves a threshold.", "threshold_shift_of_all_cells_V": {"mean": -0.126, "standard_error": 0.066, "cells": 125, "mean_from_the_stack_with_no_layer": 0.135}, "r2SCAN": {"vacuum_step_hafnia_less_silica_eV": -1.323, "slab_gap_eV": 3.264, "highest_filled_state_shares": {"O": 0.96, "Si": 0.0, "Hf": 0.01, "Ge": 0.03, "Pa": 0.0}, "lowest_empty_state_shares": {"O": 0.17, "Si": 0.0, "Hf": 0.04, "Ge": 0.05, "Pa": 0.74}, "threshold_shift_V": -0.248, "largest_force_left_eV_per_angstrom": 0.084, "dopants": {"Ge": {"effective_coordination_number": 3.91, "oxygen_bond_angstrom": 1.759, "share_of_its_oxygens_on_Si": 0.3, "share_of_its_oxygens_on_Hf": 0.45}, "Pa": {"effective_coordination_number": 5.55, "oxygen_bond_angstrom": 2.152, "share_of_its_oxygens_on_Si": 0.18, "share_of_its_oxygens_on_Hf": 0.55}}, "Si_O_Si_bridges": 44, "oxygens_on_one_Si": 8, "O_O_bonds": 0}, "structure_from_the_learned_potentials": {"cell_angstrom": [10.5, 10.5, 29.0], "elements": "O Si Si O O Si Si O O Si O O O O O O Si Si O O O O O Si O O O O O Si O O Si Si Si O O O O O Si O Si O O Si O Si O O O O O O Si Si Si O Si O Si O O O O O Si Si Si O O O O O O O Hf O O Hf Hf O Hf O Hf O O Hf O O O Hf O O Hf O Hf O O Hf O O O O Hf O O O Hf Hf O O O Hf O Hf O Hf O O O Hf O Hf O Hf O O O Hf O O Hf O O Hf O Hf O O O Hf O O O O O O O O Ge O O O O Ge O O O Pa Ge Ge O O O Pa O Ge Ge", "tags": "0111011010010010000011001111000001011000110100110100011000110100110110001221211212112121121222211112112222122112222121112112211212111221221121221111111111111111111111111", "positions_angstrom": [[3.617, 1.126, 7.231], [0.301, 0.916, 11.397], [7.718, 0.837, 11.631], [7.928, 0.922, 10.022], [2.63, 7.328, 5.404], [6.914, 5.915, 11.665], [3.156, 1.774, 11.327], [6.095, 4.151, 5.642], [0.207, 5.467, 10.901], [1.507, 3.139, 6.027], [9.418, 0.23, 5.858], [1.923, 8.222, 9.848], [2.141, 4.634, 5.788], [0.182, 6.115, 5.85], [6.082, 2.974, 10.024], [10.441, 2.784, 5.695], [6.279, 2.517, 5.832], [1.749, 6.162, 6.18], [7.219, 9.412, 6.71], [8.988, 1.961, 7.781], [4.073, 0.492, 11.606], [0.851, 3.626, 15.495], [2.459, 2.173, 5.13], [8.832, 9.543, 6.811], [4.169, 2.973, 11.817], [4.652, 8.637, 10.937], [9.864, 7.898, 10.472], [1.175, 7.54, 12.346], [9.32, 8.074, 6.415], [2.61, 7.685, 8.5], [4.846, 8.746, 6.171], [6.202, 2.205, 7.431], [6.778, 5.261, 6.632], [7.77, 1.818, 15.942], [9.443, 6.507, 6.786], [10.479, 1.308, 9.864], [6.816, 2.033, 12.26], [1.699, 2.822, 7.622], [9.465, 6.393, 8.418], [7.808, 2.2, 5.38], [0.818, 8.376, 11.017], [5.755, 6.396, 10.657], [3.26, 8.761, 5.948], [4.303, 5.008, 17.792], [5.09, 1.649, 5.115], [9.194, 1.832, 6.156], [2.858, 1.729, 9.742], [5.096, 9.8, 11.982], [9.324, 9.931, 8.31], [8.19, 5.791, 10.676], [3.969, 6.852, 8.814], [2.619, 8.9, 7.426], [6.53, 4.688, 8.132], [0.789, 9.894, 11.523], [5.799, 3.127, 11.605], [3.077, 2.262, 8.258], [6.088, 8.315, 7.077], [6.265, 6.781, 6.587], [9.564, 6.345, 10.056], [7.889, 1.385, 17.544], [3.602, 1.123, 5.6], [1.611, 1.761, 11.955], [8.343, 5.433, 6.287], [1.749, 6.509, 7.788], [9.318, 0.905, 12.204], [8.501, 0.916, 14.885], [5.746, 3.326, 8.509], [9.17, 0.907, 8.988], [5.095, 7.56, 9.808], [5.972, 8.356, 8.71], [3.092, 10.142, 5.098], [4.138, 3.494, 8.358], [4.361, 4.764, 14.86], [0.287, 7.888, 21.879], [0.335, 9.64, 23.834], [9.482, 2.396, 20.155], [1.701, 9.638, 22.359], [6.629, 7.673, 18.134], [2.28, 6.2, 16.241], [6.95, 2.631, 22.377], [0.196, 8.057, 19.731], [5.539, 0.886, 21.889], [2.906, 9.61, 18.464], [1.489, 2.636, 20.309], [9.542, 4.382, 23.469], [1.503, 9.678, 20.239], [8.394, 9.636, 23.899], [0.338, 4.21, 19.67], [1.118, 6.158, 20.026], [8.061, 4.381, 22.091], [4.211, 2.782, 19.775], [6.95, 6.132, 22.377], [3.137, 9.636, 23.893], [8.396, 6.135, 23.899], [1.701, 2.637, 22.356], [9.551, 9.929, 19.557], [5.317, 7.818, 19.726], [9.177, 8.427, 14.18], [6.681, 9.671, 20.023], [6.953, 9.633, 22.373], [6.72, 2.47, 20.173], [4.789, 0.511, 18.005], [5.58, 2.631, 23.85], [5.534, 4.381, 21.891], [1.7, 6.138, 22.359], [2.816, 7.888, 22.075], [6.545, 6.11, 20.204], [8.065, 7.883, 22.086], [9.54, 7.884, 23.469], [5.158, 4.578, 19.701], [3.612, 2.544, 16.507], [5.536, 7.877, 21.89], [8.395, 2.631, 23.902], [9.542, 0.885, 23.468], [5.581, 6.13, 23.85], [5.037, 3.834, 16.393], [0.285, 4.387, 21.877], [1.717, 2.509, 16.962], [8.903, 4.805, 19.224], [9.061, 7.492, 18.791], [0.337, 2.637, 23.835], [8.142, 2.966, 18.851], [1.769, 4.314, 18.233], [4.283, 4.385, 23.471], [5.58, 9.634, 23.84], [2.633, 6.224, 18.2], [1.495, 8.099, 18.224], [2.818, 0.886, 22.073], [1.755, 0.854, 18.254], [4.283, 7.884, 23.471], [3.947, 6.161, 19.982], [0.83, 1.012, 15.782], [0.4, 0.968, 19.811], [2.814, 4.39, 22.075], [0.336, 6.135, 23.836], [5.105, 1.073, 19.911], [0.289, 0.891, 21.877], [4.285, 0.884, 23.47], [10.164, 2.976, 17.807], [9.666, 5.724, 13.678], [8.067, 0.884, 22.082], [7.947, 6.086, 17.804], [3.138, 2.637, 23.886], [3.138, 6.138, 23.89], [4.771, 9.595, 13.553], [3.998, 7.931, 18.155], [4.09, 9.716, 20.063], [3.784, 7.318, 14.235], [7.593, 6.488, 15.771], [6.718, 10.059, 11.866], [0.573, 5.917, 12.622], [1.729, 9.29, 14.383], [6.075, 1.895, 15.784], [6.638, 4.268, 17.987], [1.958, 5.191, 13.397], [3.416, 8.985, 14.497], [8.275, 3.383, 15.877], [3.766, 9.936, 15.993], [9.727, 5.639, 16.877], [10.267, 10.095, 14.863], [5.292, 0.275, 16.353], [9.908, 4.053, 16.29], [9.494, 9.415, 16.774], [6.344, 4.506, 12.213], [6.682, 9.785, 16.306], [7.943, 9.473, 18.124], [7.207, 6.861, 12.932], [2.974, 5.838, 14.703], [8.378, 6.863, 14.266]]}, "structure_after_r2SCAN": {"cell_angstrom": [10.5, 10.5, 29.0], "elements": "O Si Si O O Si Si O O Si O O O O O O Si Si O O O O O Si O O O O O Si O O Si Si Si O O O O O Si O Si O O Si O Si O O O O O O Si Si Si O Si O Si O O O O O Si Si Si O O O O O O O Hf O O Hf Hf O Hf O Hf O O Hf O O O Hf O O Hf O Hf O O Hf O O O O Hf O O O Hf Hf O O O Hf O Hf O Hf O O O Hf O Hf O Hf O O O Hf O O Hf O O Hf O Hf O O O Hf O O O O O O O O Ge O O O O Ge O O O Pa Ge Ge O O O Pa O Ge Ge", "tags": "0111011010010010000011001111000001011000110100110100011000110100110110001221211212112121121222211112112222122112222121112112211212111221221121221111111111111111111111111", "positions_angstrom": [[3.617, 1.126, 7.231], [0.313, 0.755, 11.38], [7.748, 0.788, 11.589], [7.942, 0.949, 9.987], [2.63, 7.328, 5.404], [6.991, 5.731, 11.535], [3.189, 1.61, 11.307], [6.095, 4.151, 5.642], [0.325, 5.248, 10.688], [1.507, 3.139, 6.027], [9.418, 0.23, 5.858], [1.868, 8.249, 9.817], [2.141, 4.634, 5.788], [0.182, 6.115, 5.85], [6.065, 2.905, 10.006], [10.441, 2.784, 5.695], [6.279, 2.517, 5.832], [1.749, 6.162, 6.18], [7.219, 9.412, 6.71], [8.988, 1.961, 7.781], [4.114, 0.322, 11.568], [1.071, 3.169, 15.122], [2.459, 2.173, 5.13], [8.832, 9.543, 6.811], [4.175, 2.806, 11.831], [4.705, 8.466, 10.974], [9.843, 7.671, 10.566], [1.297, 7.234, 12.221], [9.32, 8.074, 6.415], [2.61, 7.685, 8.5], [4.846, 8.746, 6.171], [6.202, 2.205, 7.431], [6.778, 5.261, 6.632], [7.956, 1.249, 15.596], [9.443, 6.507, 6.786], [10.557, 1.138, 9.834], [6.813, 1.94, 12.251], [1.699, 2.822, 7.622], [9.465, 6.393, 8.418], [7.808, 2.2, 5.38], [0.804, 8.198, 11.034], [5.906, 6.295, 10.493], [3.26, 8.761, 5.948], [4.535, 4.421, 17.449], [5.09, 1.649, 5.115], [9.194, 1.832, 6.156], [2.903, 1.662, 9.724], [5.181, 9.67, 11.941], [9.324, 9.931, 8.31], [8.278, 5.45, 10.597], [3.969, 6.852, 8.814], [2.619, 8.9, 7.426], [6.53, 4.688, 8.132], [0.65, 9.685, 11.676], [5.783, 3.017, 11.588], [3.077, 2.262, 8.258], [6.088, 8.315, 7.077], [6.265, 6.781, 6.587], [9.606, 6.145, 10.014], [8.079, 0.833, 17.199], [3.602, 1.123, 5.6], [1.655, 1.528, 11.93], [8.343, 5.433, 6.287], [1.749, 6.509, 7.788], [9.332, 0.882, 12.117], [8.676, 0.296, 14.58], [5.746, 3.326, 8.509], [9.195, 0.898, 8.977], [5.146, 7.479, 9.779], [5.972, 8.356, 8.71], [3.092, 10.142, 5.098], [4.138, 3.494, 8.358], [4.563, 4.231, 14.513], [0.593, 7.316, 21.517], [0.642, 9.067, 23.472], [9.769, 1.823, 19.77], [2.008, 9.065, 21.997], [6.864, 7.168, 17.834], [2.566, 5.75, 15.893], [7.256, 2.058, 22.016], [0.454, 7.507, 19.374], [5.845, 0.313, 21.527], [3.164, 9.046, 18.089], [1.767, 2.06, 19.937], [9.848, 3.809, 23.108], [1.794, 9.112, 19.875], [8.7, 9.063, 23.537], [0.608, 3.64, 19.323], [1.39, 5.596, 19.662], [8.368, 3.808, 21.729], [4.488, 2.22, 19.465], [7.256, 5.559, 22.015], [3.443, 9.063, 23.532], [8.702, 5.562, 23.537], [2.007, 2.064, 21.994], [9.817, 9.348, 19.262], [5.558, 7.267, 19.388], [9.435, 7.871, 14.072], [6.968, 9.118, 19.69], [7.26, 9.06, 22.011], [7.007, 1.907, 19.83], [5.092, 0.042, 17.658], [5.886, 2.058, 23.488], [5.841, 3.808, 21.529], [2.006, 5.565, 21.997], [3.122, 7.315, 21.713], [6.849, 5.528, 19.803], [8.371, 7.31, 21.724], [9.846, 7.311, 23.107], [5.427, 3.997, 19.356], [3.822, 2.008, 16.109], [5.842, 7.304, 21.529], [8.701, 2.058, 23.541], [9.848, 0.312, 23.106], [5.887, 5.557, 23.488], [5.261, 3.285, 16.031], [0.591, 3.814, 21.516], [1.923, 1.978, 16.557], [9.173, 4.239, 18.903], [9.315, 6.973, 18.401], [0.644, 2.064, 23.473], [8.411, 2.405, 18.495], [1.987, 3.762, 17.845], [4.59, 3.812, 23.11], [5.886, 9.061, 23.478], [2.882, 5.662, 17.869], [1.74, 7.544, 17.87], [3.125, 0.313, 21.711], [1.971, 0.287, 17.841], [4.59, 7.311, 23.11], [4.223, 5.579, 19.651], [1.024, 0.578, 15.34], [0.679, 0.384, 19.449], [3.121, 3.817, 21.713], [0.642, 5.562, 23.474], [5.387, 0.512, 19.567], [0.596, 0.318, 21.515], [4.591, 0.311, 23.108], [10.366, 2.418, 17.394], [9.792, 5.251, 13.414], [8.373, 0.311, 21.721], [8.131, 5.524, 17.563], [3.444, 2.064, 23.524], [3.444, 5.566, 23.529], [4.895, 9.384, 13.515], [4.232, 7.347, 17.842], [4.369, 9.161, 19.687], [4.091, 6.843, 13.865], [7.688, 5.938, 15.532], [6.783, 9.975, 11.787], [0.718, 5.583, 12.419], [1.952, 8.723, 14.247], [6.272, 1.316, 15.417], [6.885, 3.684, 17.641], [2.148, 4.819, 13.061], [3.63, 8.44, 14.32], [8.47, 2.8, 15.461], [3.972, 9.294, 15.87], [9.851, 5.07, 16.519], [10.497, 9.566, 14.571], [5.518, -0.299, 16.003], [10.086, 3.508, 15.894], [9.798, 9.034, 16.539], [6.3, 4.416, 12.155], [6.894, 9.196, 16.0], [8.198, 8.924, 17.804], [7.378, 6.671, 12.774], [3.236, 5.368, 14.353], [8.53, 6.375, 14.088]]}, "run_times": ["melt and quench of 2 cells with the learned potential PET-MAD, 64 runs (169 atoms): 3,075 to 6,263 s each on 4 vCPUs (AMD EPYC, Intel Xeon).", "r²SCAN relaxation, 128 runs (169 atoms): 196 to 2,552 s each on 16 vCPUs (AMD EPYC, Intel Xeon).", "HSE06 single point, 4 runs (169 atoms): 433 to 587 s each on 16 vCPUs (AMD EPYC)."]}